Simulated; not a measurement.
{"formula": "Tl4ICl3", "space_group": "Cmmm", "property": "spin–orbit splittings at the band edges", "method": {"name": "r²SCAN with spin–orbit coupling", "program": "dft", "known_error": "In our tests on 11 semiconductors with no atom heavier than tellurium, r²SCAN's split-off energies were typically 5% under the measured ones (in Carrier and Wei, arXiv:cond-mat/0403409), while its gaps are usually too narrow, and its spin splittings have had only one test against measurement (Sakano et al., arXiv:1205.3005)."}, "notes": ["The bands, and so the gap, were made self-consistent with spin–orbit coupling, with no atom moved.", "The crystal has an inversion, which with time reversal keeps every level twofold, so no band's spins are split.", "The remaining notes are on the crystal's structure and ground state.", "Without spin–orbit coupling, the gap in r²SCAN+rVV10 of a halide of Tl or Pb is typically about 10% too narrow.", "With spin–orbit coupling a gap in r²SCAN+rVV10 is usually too narrow, so it needn't be nearer the real one than the gap without."], "structure": {"cell": {"a": 9.13, "b": 13.045, "c": 4.651}, "sites": [["Tl", "4g", 0.229, 0, 0], ["Tl", "4j", 0, 0.2402, 0.5], ["I", "2c", 0.5, 0, 0.5], ["Cl", "2d", 0, 0, 0.5], ["Cl", "4e", 0.25, 0.25, 0]], "relaxed_in": "r²SCAN+rVV10", "starting_structure": "a calculated one from the Alexandria database"}, "values": {"r²SCAN_gap_without_the_coupling_eV": 2.2, "r²SCAN_gap_with_the_coupling_eV": 1.92, "valence_top_at": "Γ", "conduction_bottom_at": "Γ", "valence_spin_splitting_meV": 0, "valence_spin_splitting_coefficient_α_eV_Å": 0, "conduction_spin_splitting_meV": 0, "conduction_spin_splitting_coefficient_α_eV_Å": 0}, "ground_state": {"method": "r²SCAN+rVV10", "program": "dft", "energy_above_hull_meV_per_atom": 50, "magnetic_order": "none"}, "notes_on_the_results": {"notes": ["Without the coupling, neither edge is a threefold level that lies clear of the other bands, so no split-off energy is given."]}, "run_times": {"this_property": ["r²SCAN single point, 2 runs (8 atoms): 6 s (32 k-points) and 11 s (128 k-points) on 4 vCPUs (Intel Xeon).", "r²SCAN single point with band energies, 3 runs (8 atoms, 32 k-points): from 14 s (bands at 13 k-points) to 30 s (bands at 63 k-points) on 4 vCPUs (Intel Xeon), summing to 60 s.", "r²SCAN+SOC single point with band energies (8 atoms, 32 k-points, with a search for the band edges over many further k-points): 11 s on 16 vCPUs (Intel Xeon).", "Together these used 8.1 vCPU-minutes."]}}